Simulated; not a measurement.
{"formula": "Sr3Co2Ge7", "space_group": "Cmmm", "property": "Bader charges", "method": {"name": "r²SCAN, with Bader's analysis of the density", "program": "our DFT code", "known_error": "In our tests on over 100 crystals, our DFT code's and VASP's mean charges of an element differed by 0.01 e in the median, and by about 0.3 e at most, in perchlorates, where our DFT code's match a calculation with all the electrons."}, "notes": ["Sites are numbered by element in the order of the structure's list, and are given only where an element's atoms differ by 0.05 e or more.", "A Bader charge is not an oxidation state: in a salt it's usually smaller, and in an alloy it also counts how the atoms share the space.", "Our own script averages the atoms' charges, and gives any maximum of the density on a bond between two like atoms of a non-metal or metalloid to those atoms.", "Electrons between the atoms, as in an electride, count as an atom's unless the density has a maximum there.", "The remaining notes are on the crystal's structure and ground state.", "r²SCAN puts the magnetic metals Cr, Fe and Co too low in energy beside many of their compounds, so one that has been made can seem unstable, most of all where that element is among its competing phases."], "caution": "The crystal's structure or ground state is in some doubt; see the notes after the results.", "values": {"mean_charges_e": {"Sr": 1.32, "Co": -0.35, "Ge": -0.47}, "charges_of_unlike_sites_e": {"Sr1": 1.26, "Sr2": 1.35, "Ge1": -0.43, "Ge2": -0.76, "Ge3": -0.31, "Ge4": -0.34}, "mean_basin_volumes_Å3": {"Sr": 17.6, "Co": 15.2, "Ge": 23.1}}, "structure": {"cell": {"a": 4.285, "b": 25.787, "c": 4.432}, "sites": [["Sr", "2a", 0, 0, 0], ["Sr", "4j", 0, 0.3162, 0.5], ["Co", "4i", 0, 0.1277, 0], ["Ge", "2c", 0.5, 0, 0.5], ["Ge", "4i", 0, 0.219, 0], ["Ge", "4i", 0, 0.4089, 0], ["Ge", "4j", 0, 0.0882, 0.5]], "relaxed_in": "r²SCAN", "starting_structure": "a calculated one from the Alexandria database"}, "ground_state": {"method": "r²SCAN", "program": "our DFT code", "energy_above_hull_meV_per_atom": 136, "magnetic_order": "antiferromagnetic"}, "notes_on_the_results": {"notes": ["The remaining notes are on the crystal's structure and ground state.", "DFT often gives a metal weak moments that the real one lacks, so this one's may not be real."]}, "run_times": {"this_property": ["Our DFT code, r²SCAN single point with Bader charges (24 atoms, 240 k-points, spin-polarised): 89 s on 16 vCPUs (AMD EPYC)."]}}